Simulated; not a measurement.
{"formula": "BaPuF6", "space_group": "Fm-3m", "property": "relaxed structure and formation energy", "method": {"name": "r²SCAN", "program": "dft", "known_error": "On compounds of Pa to Cm in our tests, with or without rVV10, it missed over 50 measured formation enthalpies by 0.07 to 0.08 eV per atom and 147 volumes by 2.2% on average."}, "notes": ["A learned potential took the relaxation's first steps, and DFT finished it. No distortion of lower symmetry was looked for, except any that an order of spins or orbitals brings, so the crystal may be unstable against one.", "The values with spin–orbit coupling rest on a further run, with no atom moved and the spins started along c. All the others leave it out. With Pa to Cm we haven't tested the coupling's effect on the formation energy against measurement, and it can differ much between functionals and between programs.", "The hull is built from a list of measured and predicted phases of these elements, in the same method. Most of those were relaxed by a learned potential and then loosely by DFT, which in a few left the potential's cell as it was.", "In our tests the cohesive energies of Th to Cm missed by up to 1 eV per atom.", "The density takes Pu's mass number as 244.", "The formation energy is relative to bcc Ba, distorted δ-Pu (not its usual form, antiferromagnetic in r²SCAN, unlike the real metal) and F₂ molecules.", "A partly filled 5f shell has several states in r²SCAN, and a calculation can end in one that is up to 0.1 eV per atom above the lowest, with another gap and another ranking of the magnetic orders.", "The moments on plutonium are the spins alone, without the orbital moment, which opposes the spin and is usually as large or larger. The real moments on plutonium, and their order, may be quite different, or they may vanish.", "Plutonium has no stable isotope, so this crystal is radioactive.", "With spin–orbit coupling a gap in r²SCAN is usually too narrow, so it needn't be nearer the real one than the gap without.", "r²SCAN can choose the wrong magnetic order, or give one to a crystal that really has none."], "caution": "Some of these results are doubtful; see the notes after them.", "structure": {"cell": {"a": 9.487}, "sites": [["Ba", "4a", 0, 0, 0], ["Pu", "4b", 0.5, 0.5, 0.5], ["F", "24e", 0.2734, 0, 0]], "relaxed_in": "r²SCAN", "before_relaxation": {"source": "a calculated one from the Alexandria database", "space_group": "Fm-3m", "cell": {"a": 9.55}, "sites": [["Ba", "4a", 0, 0, 0], ["Pu", "4b", 0.5, 0.5, 0.5], ["F", "24e", 0.2738, 0, 0]]}}, "values": {"formation_energy_eV_per_atom": -3.921, "energy_above_hull_meV_per_atom": 111, "cohesive_energy_eV_per_atom": 5.24, "band_gap_eV": 1.26, "gap_is_direct": true, "least_direct_gap_eV": 1.26, "density_g_per_cm3": 3.85, "volume_Å3_per_atom": 26.68, "magnetic_order": "ferromagnetic", "kind_of_order_is_decided_in_this_method": false, "net_moment_μB_per_formula_unit": 4.0, "formation_energy_with_spin_orbit_eV_per_atom": -3.936, "band_gap_with_spin_orbit_eV": 0.91, "dimensions_of_bonding": 3, "is_polar": false, "nearest_neighbours_Å": {"Pu–F": 2.15, "Ba–F": 2.59}, "neighbours": {"Ba": "6 F at 2.59 Å [BaF₆ octahedron]", "Pu": "6 F at 2.15 Å [PuF₆ octahedron]", "F": "1 Pu at 2.15 Å and 1 Ba at 2.59 Å"}, "lowest_mixture_of_other_formulas": [{"formula": "PuF4", "space_group": "C2/c", "share_of_atoms": 0.625, "formation_energy_eV_per_atom": -3.897, "structure_is_from": "the Materials Project"}, {"formula": "BaF2", "space_group": "Fm-3m", "share_of_atoms": 0.375, "formation_energy_eV_per_atom": -4.183, "structure_is_from": "the Materials Project"}], "energy_above_that_mixture_meV_per_atom": 83}, "notes_on_the_results": {"notes": ["Another state ties with parallel spins, which are shown by convention.", "The lowest orders that were compared lie within 1 meV per magnetic atom of each other, so in this method the crystal would order only below about 10 K, if at all, unless other pairs of spins couple more strongly.", "Through its 6 F, Ba shares corners with 6 Pu. Through its 6 F, Pu shares corners with 6 Ba.", "The crystal lies 111 meV per atom above another structure of this formula, one from our own calculations in space group Cmme. That structure has a formation energy of −4.032 eV per atom and 16.6 Å³ per atom, and is listed with 16 atoms in its primitive cell. On its own mesh of k-points, that structure's gap is 1.5 eV in r²SCAN (a full calculation may find another magnetic order, and a gap that differs by about 1 eV).", "The relaxed crystal is itself among the listed phases, one from OQMD.", "The magnetic order is undecided, since the lowest states are too close to rank with confidence.", "The band gap is direct, at L. Both edges of the gap belong to the majority spin. The valence bands are as high at X, to within 0.01 eV. r²SCAN puts the filled 5f levels of plutonium too high and the empty ones too low, so the real gap may be much wider than r²SCAN's, as it was by 1.5 to 2 eV in our tests of three dioxides."]}, "run_times": {"relaxation_and_ground_state": ["The learned potential PET-OMat, first guess at the structure, which DFT may not use (8 atoms): 13 s on 4 vCPUs (AMD EPYC).", "r²SCAN single point, 6 runs (spin-polarised): from 9 s (8 atoms, 4×4×4 k-mesh, light settings) to 35 s (16 atoms, 32 k-points, light settings) on 4 vCPUs (Intel Xeon), summing to 2.1 min.", "r²SCAN single point (16 atoms, 108 k-points, spin-polarised): 21 s on 16 vCPUs (Intel Xeon).", "r²SCAN relaxation (8 atoms, 4×4×4 k-mesh, spin-polarised, 5 steps): 36 s on 4 vCPUs (Intel Xeon).", "r²SCAN single point with band energies, 3 runs (8 atoms, spin-polarised): from 16 s (3×3×3 k-mesh, bands at 12 k-points) to 31 s (6×6×6 k-mesh, bands at 20 k-points) on 4 vCPUs (Intel Xeon), summing to 68 s.", "r²SCAN+SOC single point with band energies (8 atoms, 3×3×3 k-mesh, bands at 12 k-points): 69 s on 4 vCPUs (Intel Xeon).", "r²SCAN+SOC single point with band energies (8 atoms, 3×3×3 k-mesh, with a search for the band edges over many further k-points): 44 s on 16 vCPUs (Intel Xeon).", "Together these used 38 vCPU-minutes."]}}